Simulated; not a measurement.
{"formula": "MgIn2Ga", "space_group": "P4/mmm", "property": "orbital make-up of the electronic states", "method": {"name": "r²SCAN, with Löwdin's projections of the states", "program": "our DFT code", "known_error": "In our tests on 61 crystals, our DFT code and VASP agreed within 0.05 eV on a centre and 1 point on a share nine times in ten, but another choice of orbitals often changes a share by 10 to 60% of itself, and typically moves a centre by 0.1 eV, or by 0.3 for an early metal's d and 0.7 for a metal's p."}, "notes": ["Our DFT code projects the states on free atoms' orbitals, made orthogonal by Löwdin's method, and our own script averages over energy, so counts and shares are approximate.", "A shell's centre is the mean energy of the middle 80% of its filled states, over all its element's atoms, and its marks are the means around their 10% and 90% points. Its count includes its share of the bonds, so a formally empty shell has one too.", "Energies are from the Fermi level, and states are counted down to −17 eV. A shell may have gaps between its marks, so its centre is a mean and needn't be a level. Weight in a distant band can pull a mark far out, and the centre too.", "Densities of states are of both spins, and are converged to about 5%, except beside narrow peaks and in dips. Those at the Fermi level are averaged over about 0.1 eV, so beside a steep edge they take in its tail.", "The rest of the states lies in shells that aren't named, such as most elements' outer s, or in no orbital, as between the atoms. Most metals' empty p shells aren't projected on, so their neighbours' counts and shares take in part of that weight.", "These states are calculated without spin–orbit coupling, which would split In 5p."], "structure": {"cell": {"a": 4.452, "c": 4.489}, "sites": [["Mg", "1a", 0, 0, 0], ["In", "2e", 0, 0.5, 0.5], ["Ga", "1c", 0.5, 0.5, 0]], "relaxed_in": "r²SCAN", "starting_structure": "a calculated one from the Alexandria database"}, "values": {"filled_shells": {"In 5s": {"electrons_per_atom": 1.3, "centre_eV": -5.12, "lower_mark_eV": -9.0, "upper_mark_eV": -1.1}, "In 5p": {"electrons_per_atom": 2.1, "centre_eV": -3.67, "lower_mark_eV": -8.0, "upper_mark_eV": -0.7}, "Ga 4s": {"electrons_per_atom": 1.4, "centre_eV": -5.31, "lower_mark_eV": -9.0, "upper_mark_eV": -1.1}, "Ga 4p": {"electrons_per_atom": 2.1, "centre_eV": -3.35, "lower_mark_eV": -7.6, "upper_mark_eV": -0.7}}, "states_at_the_fermi_level_per_eV_per_atom": 0.33, "mean_states_per_eV_per_atom_in_ranges_from_the_fermi_level": {"−1.5 to 0 eV": 0.37, "−0.3 to 0 eV": 0.31, "0 to 0.3 eV": 0.37, "0 to 1.5 eV": 0.4}, "shares_at_the_fermi_level_percent": {"In 5p": 40, "Ga 4p": 21, "In 5s": 16, "Ga 4s": 9, "the rest": 14}, "states_at_the_fermi_level_per_eV_per_atom_of_its_element": {"In 5s": 0.1, "In 5p": 0.27, "Ga 4s": 0.12, "Ga 4p": 0.28}}, "ground_state": {"method": "r²SCAN", "program": "our DFT code", "energy_above_hull_meV_per_atom": 74, "magnetic_order": "none"}, "notes_on_the_results": {"notes": ["Within 1.5 eV of the Fermi level the density of states, per eV and atom and averaged over about 0.1 eV, is highest (0.50) at the upper end of that range. Within 1.5 eV of the Fermi level it is lowest (0.31) at −0.10 eV."]}, "run_times": {"this_property": ["Our DFT code, r²SCAN single point with density of states (4 atoms, 8×8×8 k-mesh, 15×15×15 k-mesh for the density of states): 58 s on 4 vCPUs (Intel Xeon)."]}}